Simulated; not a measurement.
{"formula": "Ti3Ta3Sb2", "space_group": "R32", "property": "relaxed structure and formation energy", "method": {"name": "r²SCAN", "program": "dft", "known_error": "On compounds other than oxides and halides in our tests, it missed measured formation enthalpies by 0.06 eV per atom and volumes by 1.6% on average. Its competing phases and elements may have used any of our builds. Put on one zero, their energies agreed within 0.13 meV per atom in nine of ten, but about one magnetic run in fifty ended in another state."}, "notes": ["A learned potential took the relaxation's first steps, and DFT finished it. No distortion of lower symmetry was looked for, except any that an order of spins or orbitals brings, so the crystal may be unstable against one.", "The values with spin–orbit coupling rest on a further run, with no atom moved. All the others leave it out.", "The hull is built from a list of measured and predicted phases of these elements, in the same method. Most of those were relaxed by a learned potential and then loosely by DFT, which in a few left the potential's cell as it was.", "In our tests the cohesive energies of 22 transition metals missed by 0.4 eV per atom on average, and a compound carries its elements' errors in proportion.", "The states at the Fermi level are averaged over about 0.1 eV.", "The formation energy is relative to ω-Ti (lower in r²SCAN than its usual form), bcc Ta and rhombohedral Sb.", "Our list of phases has no other structure of this formula, so none was compared."], "values": {"formation_energy_eV_per_atom": -0.287, "energy_above_hull_meV_per_atom": 83, "cohesive_energy_eV_per_atom": 5.66, "band_gap_eV": 0.0, "states_at_fermi_level_per_eV_per_atom": 1.12, "unenhanced_sommerfeld_coefficient_mJ_per_K2_per_mol_of_atoms": 2.64, "density_g_per_cm3": 10.78, "volume_Å3_per_atom": 17.91, "magnetic_order": "none", "formation_energy_with_spin_orbit_eV_per_atom": -0.287, "band_gap_with_spin_orbit_eV": 0.0, "states_at_fermi_level_with_spin_orbit_per_eV_per_atom": 1.13, "dimensions_of_bonding": 3, "is_polar": false, "nearest_neighbours_Å": {"Ti–Ta": 2.62, "Ti–Sb": 2.9}, "neighbours": {"Ti": "6 Ta (2 at 2.62, 2 at 3.13 and 2 at 3.27 Å), 4 Sb (2 at 2.90 and 2 at 2.91 Å) and 4 Ti (2 at 3.15 and 2 at 3.35 Å)", "Ta": "6 Ti (2 at 2.62, 2 at 3.13 and 2 at 3.27 Å, the nearest two 179° apart), 4 Sb (2 at 2.94 and 2 at 2.96 Å) and 4 Ta (2 at 3.13 and 2 at 3.22 Å)", "Sb": "6 Ti (3 at 2.90 and 3 at 2.91 Å) and 6 Ta (3 at 2.94 and 3 at 2.96 Å) [icosahedron]"}, "lowest_mixture_of_other_formulas": [{"formula": "Ta7Sb", "space_group": "F4_132", "share_of_atoms": 0.429, "formation_energy_eV_per_atom": -0.125, "structure_is_from": "our own calculations"}, {"formula": "Ti2Sb", "space_group": "Cmce", "share_of_atoms": 0.429, "formation_energy_eV_per_atom": -0.551, "structure_is_from": "our own calculations"}, {"formula": "Ti5Sb3", "space_group": "Pnma", "share_of_atoms": 0.143, "formation_energy_eV_per_atom": -0.562, "structure_is_from": "the Materials Project"}], "energy_above_that_mixture_meV_per_atom": 83}, "structure": {"cell": {"a": 7.417, "c": 9.024}, "sites": [["Ti", "9d", 0.7394, 0, 0], ["Ta", "9e", 0.2438, 0, 0.5], ["Sb", "6c", 0, 0, 0.241]], "relaxed_in": "r²SCAN", "before_relaxation": {"source": "a calculated one from the Open Quantum Materials Database", "space_group": "R32", "cell": {"a": 7.439, "c": 9.063}, "sites": [["Ti", "9d", 0.7401, 0, 0], ["Ta", "9e", 0.2427, 0, 0.5], ["Sb", "6c", 0, 0, 0.2403]]}}, "notes_on_the_results": {"notes": ["No lower state came from starting with parallel or opposed spins. The first, coarse run had moments, which died in the relaxation."]}, "run_times": {"relaxation_and_ground_state": ["The learned potential PET-MAD, first guess at the structure, which DFT may not use (8 atoms): 15 s on 4 vCPUs (AMD EPYC).", "r²SCAN single point, 11 runs: from 9 s (8 atoms, 256 k-points, light settings) to 62 s (16 atoms, 128 k-points, spin-polarised, light settings) on 4 vCPUs (AMD EPYC), summing to 4.9 min.", "r²SCAN single point, 6 runs (spin-polarised, light settings): from 14 s to 47 s (both of those: 16 atoms, 128 k-points) on 16 vCPUs (AMD EPYC), summing to 2.6 min.", "r²SCAN relaxation, 2 runs (8 atoms, 256 k-points, spin-polarised, 6 steps): 15 to 17 s each on 16 vCPUs.", "r²SCAN single point with band energies (8 atoms, 500 k-points, bands at 182 k-points): 11 s on 16 vCPUs (AMD EPYC).", "r²SCAN single point with density of states (8 atoms, 128 k-points, 1,024-point k-mesh for the density of states): 17 s on 4 vCPUs (AMD EPYC).", "r²SCAN+SOC single point with density of states (8 atoms, 128 k-points, 1,024-point k-mesh for the density of states): 20 s on 16 vCPUs (AMD EPYC).", "Together these used 80 vCPU-minutes."]}}